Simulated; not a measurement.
{"formula": "CdZnSeS", "space_group": "P3m1", "property": "surface energy and band edges", "of": {"face": "(1 0 -1 0)", "terminations": ["CdSe, with ZnS at 1.18 Å beneath it as cut", "ZnS, with CdSe at 1.18 Å beneath it as cut"]}, "method": {"name": "r²SCAN on a slab, with HSE06 for the band edges that are marked so", "program": "dft", "known_error": "In our tests on ten faces, ionisation energies were on average 0.4 eV off in HSE06 and 0.8 in r²SCAN, and up to 1.1 and 1.7 too low (MgO), and seven faces' affinities 0.3 and 0.4 eV off on average, and up to 0.9 and 1.2; the surface energy is untested."}, "notes": ["The cut breaks 3.7 Cd–S (2.53 Å) and 3.7 Zn–Se (2.48 Å) bonds per nm², for the two new faces together.", "The slab's two sides differ, so its energy and stress are their means, and any pair of numbers is in the order of the terminations.", "The slab is bare and stoichiometric. A learned potential (PET-OMat) chose its cut and starting positions, from which r²SCAN relaxed it, with its middle held. A reconstruction may have been missed.", "The remaining notes are on the crystal's structure and ground state.", "The gap in r²SCAN is typically 20 to 30% too narrow, by our tests."], "structure": {"cell": {"a": 4.074, "c": 6.691}, "sites": [["Cd", "1a", 0, 0, 0], ["Zn", "1b", "1/3", "2/3", 0.4852], ["Se", "1a", 0, 0, 0.6043], ["S", "1b", "1/3", "2/3", 0.1374]], "relaxed_in": "r²SCAN", "starting_structure": "a calculated one from the Open Quantum Materials Database", "slab": {"atoms": 24, "thickness_A": 21.2, "surface_cell": {"a": 4.07, "b": 6.69, "gamma": 90.0}}}, "values": {"mean_surface_energy_J_per_m2": 0.39, "ionisation_energy_eV": [5.95, 6.25], "electron_affinity_eV": [4.25, 4.55], "ionisation_energy_hse06_eV": [6.31, 6.61], "electron_affinity_hse06_eV": [4.07, 4.36], "mean_tensile_surface_stress_averaged_over_directions_N_per_m": 0.2, "outer_atoms_move_out_from_slab_middle_A": [{"Cd": -0.51, "Se": 0.11}, {"Zn": -0.61, "S": 0.24}]}, "ground_state": {"method": "r²SCAN", "program": "dft", "energy_above_hull_meV_per_atom": 41, "magnetic_order": "none"}, "run_times": {"this_property": ["The learned potential PET-OMat, first guess at the structure, which DFT may not use (4 atoms): 7 s on 4 vCPUs (AMD EPYC).", "The learned potential PET-OMat, screening and relaxations of candidate slabs, 4 runs (at most 128 atoms): from 27 s (1 face) to 3.1 min (12 faces) on 16 vCPUs (AMD EPYC), summing to 6.2 min.", "r²SCAN relaxation in a fixed cell, 8 runs (cell with vacuum): from 11 s (16 atoms, 12 k-points, 4 steps) to 2.5 min (72 atoms, 4 k-points, 8 steps) on 16 vCPUs, summing to 6.5 min.", "r²SCAN single point, 11 runs: from 6 s (4 atoms, 108 k-points) to 67 s (4 atoms, 2,128 k-points) on 4 vCPUs (AMD EPYC), summing to 4.8 min.", "r²SCAN single point, 16 runs: from 18 s (48 atoms, 4 k-points, cell with vacuum) to 9.1 min (72 atoms, 42 k-points, cell with vacuum) on 16 vCPUs (AMD EPYC), summing to 28 min.", "r²SCAN single point with band energies, 4 runs (cell with vacuum): from 29 s (24 atoms, 15 k-points, bands at 26 k-points) to 3.1 min (72 atoms, 9 k-points, bands at 17 k-points) on 16 vCPUs (AMD EPYC), summing to 7.3 min.", "r²SCAN single point with band energies, 2 runs (4 atoms, bands at 1 k-point): 5 s (75 k-points) and 7 s (144 k-points) on 4 vCPUs (AMD EPYC).", "HSE06 single point (4 atoms, 144 k-points): 10 s on 16 vCPUs (AMD EPYC).", "HSE06 single point, 4 runs (cell with vacuum): from 26 s (16 atoms, 6 k-points) to 3.8 min (48 atoms, 4 k-points) on 16 vCPUs (AMD EPYC), summing to 6.8 min.", "Together these used 15 vCPU-hours.", "These runs were for 6 cuts of its faces together."]}}